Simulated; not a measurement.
{"formula": "WCr5", "space_group": "Cmmm", "property": "Bader charges", "method": {"name": "r²SCAN, with Bader's analysis of the density", "program": "our DFT code", "known_error": "In our tests on over 100 crystals, our DFT code's and VASP's mean charges of an element differed by 0.01 e in the median, and by about 0.3 e at most, in perchlorates, where our DFT code's match a calculation with all the electrons."}, "notes": ["Sites are numbered by element in the order of the structure's list, and are given only where an element's atoms differ by 0.05 e or more.", "A Bader charge is not an oxidation state: in a salt it's usually smaller, and in an alloy it also counts how the atoms share the space.", "Our own script averages the atoms' charges, and gives any maximum of the density on a bond between two like atoms of a non-metal or metalloid to those atoms.", "Electrons between the atoms, as in an electride, count as an atom's unless the density has a maximum there.", "The values leave out spin–orbit coupling.", "The remaining notes are on the crystal's structure and ground state.", "r²SCAN puts the magnetic metals Cr, Fe and Co too low in energy beside many of their compounds, so one that has been made can seem unstable, most of all where that element is among its competing phases.", "The magnetic orders were compared without spin–orbit coupling, which is strong on W, and can change which is lowest.", "r²SCAN can give a metal moments that are too large, or that the real one lacks, and can choose the wrong order."], "values": {"mean_charges_e": {"W": -0.62, "Cr": 0.12}, "charges_of_unlike_sites_e": {"Cr1": 0.18, "Cr2": 0.13, "Cr3": 0.09}, "mean_basin_volumes_Å3": {"W": 18.0, "Cr": 12.3}}, "structure": {"cell": {"a": 4.21, "b": 12.658, "c": 2.984}, "sites": [["W", "2a", 0, 0, 0], ["Cr", "2c", 0.5, 0, 0.5], ["Cr", "4i", 0, 0.3313, 0], ["Cr", "4j", 0, 0.1676, 0.5]], "relaxed_in": "r²SCAN", "starting_structure": "a calculated one from the Alexandria database"}, "ground_state": {"method": "r²SCAN", "program": "our DFT code", "energy_above_hull_meV_per_atom": 101, "magnetic_order": "ferrimagnetic"}, "run_times": {"this_property": ["Our DFT code, r²SCAN single point with Bader charges (6 atoms, 1,080 k-points, spin-polarised): 87 s on 4 vCPUs (AMD EPYC)."]}}